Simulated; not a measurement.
{"material": "amorphous SiO₂/largely crystalline HfO₂ with an oxide layer of 75% Mg and 25% Zr", "family": "dipole layers between amorphous silica and largely crystalline hafnia", "design": {"dopant": "Zr", "codopant": "Mg", "share": 75}, "added_cations_1e14_per_cm2": {"Mg": 5.44, "Zr": 1.81}, "method": "Learned potentials made this structure. NEP89 quenched the two films, and PET-MAD relaxed them, and then, with every mass set to 25 u, melted the middle of the stack at 5000 K, held it at 3200 K for 4.5 ps, cooled it to 1400 K in 9 ps and then to 100 K, and relaxed it. r²SCAN at 500 eV (PAW, Γ point, dipole correction) then relaxed it for up to 12 steps, towards 0.12 eV/Å. Atoms tagged 0 stayed where the potentials put them, and those tagged 2 moved as one body. The undoped stacks' and crystalline oxides' values were calculated beforehand in the DFT code, with the same PAW files. A threshold shift is the vacuum step of a blank, which is the same stack with a layer of HfO₂, less this stack's.", "check_against_measurements": "This method missed its check: for six elements, differences between mean shifts were 0.32 V off, where 0.25 was allowed and predicting no change gives 0.44. That supports a large change's direction, and not its size. The other quantities are unchecked. No measured shift was compared for Zr.", "limits": "There is no silicon channel, gate metal or fixed charge, and the layer was put at the interface by hand. The potentials have no explicit long-range electrostatics. PET-MAD's energies favour large dipoles more than r²SCAN's do, so it probably exaggerates differences between layers. The slab's free faces can set its gap. The melt's height is fixed by an assumed volume for each oxide, which the added thickness mostly repeats.", "note": "This is one small glass. Its step scatters from glass to glass by 0.6 to 1.2 V, depending on the layer, so only the mean of many is a prediction. A state's shares are as the DFT code divides it among the atoms, and another division would give other shares.", "zero_of_the_shifts": "The blank only adds HfO₂ to HfO₂, which should shift nothing, yet its vacuum step lies 0.26 ± 0.05 V from that of the stack with no layer, for an unknown cause. So the zero of these shifts is unsure by about that much, and those from the blank were mostly more negative than the measured ones. This layer's mean shift is negative from the blank and positive from the stack with no layer, so the calculation doesn't show which way it moves a threshold.", "threshold_shift_of_all_cells_V": {"mean": -0.155, "standard_error": 0.074, "cells": 128, "mean_from_the_stack_with_no_layer": 0.11}, "r2SCAN": {"vacuum_step_hafnia_less_silica_eV": -2.601, "slab_gap_eV": 3.193, "highest_filled_state_shares": {"O": 0.95, "Si": 0.04, "Hf": 0.0, "Mg": 0.01, "Zr": 0.0}, "lowest_empty_state_shares": {"O": 0.39, "Si": 0.0, "Hf": 0.6, "Mg": 0.0, "Zr": 0.0}, "threshold_shift_V": 1.456, "largest_force_left_eV_per_angstrom": 0.096, "dopants": {"Mg": {"effective_coordination_number": 3.77, "oxygen_bond_angstrom": 1.972, "share_of_its_oxygens_on_Si": 0.53, "share_of_its_oxygens_on_Hf": 0.47}, "Zr": {"effective_coordination_number": 4.85, "oxygen_bond_angstrom": 2.04, "share_of_its_oxygens_on_Si": 0.44, "share_of_its_oxygens_on_Hf": 0.33}}, "Si_O_Si_bridges": 41, "oxygens_on_one_Si": 14, "O_O_bonds": 0}, "structure_from_the_learned_potentials": {"cell_angstrom": [10.5, 10.5, 28.0], "elements": "O O O O O O O O O Si O O Si Si O Si Si Si O O O O O O O Si O O O O O Si O O O O O O O O O O Si Si Si O Si O O O Si O O O Si Si O O Si Si Si O Si O Si Si O O Si O Si Si O Hf O O Hf Hf Hf O O Hf Hf O O O O Hf O O O O Hf Hf Hf Hf Hf O O O O Hf Hf O O O Hf O Hf O O O Hf Hf O O Hf O O Hf O Hf O O O Hf Hf O O O O O O Hf O O O O O O O O O O O O Mg O O Mg Zr O O Mg O Mg Mg O Mg O O Zr", "tags": "011011101101010001010010001001110010000111001101111111010001000001001111211122121221111211221111112221122222122211212222221212211111221222121111111111111111111111", "positions_angstrom": [[2.528, 2.356, 7.561], [2.941, 8.148, 10.521], [7.672, 0.288, 9.331], [9.384, 2.866, 5.288], [0.425, 4.469, 11.411], [7.51, 8.489, 12.643], [5.787, 2.581, 14.765], [5.701, 1.542, 7.946], [1.03, 2.102, 12.454], [2.193, 6.954, 9.684], [9.777, 0.232, 5.558], [0.677, 6.883, 10.329], [1.121, 2.605, 8.335], [6.292, 3.998, 14.148], [4.651, 5.591, 5.019], [5.046, 5.304, 8.173], [5.757, 1.38, 6.334], [8.555, 9.426, 9.384], [10.267, 6.33, 7.374], [6.927, 3.878, 12.717], [6.161, 8.542, 7.676], [0.676, 4.146, 8.179], [2.82, 5.522, 9.939], [8.3, 8.687, 6.007], [2.06, 7.514, 8.159], [2.782, 2.344, 5.943], [3.096, 1.544, 13.99], [6.246, 7.569, 5.233], [6.214, 5.723, 7.141], [7.491, 8.162, 9.642], [9.384, 9.198, 10.771], [10.108, 5.79, 10.836], [2.756, 3.814, 5.255], [6.211, 10.37, 5.859], [5.834, 1.682, 10.51], [10.495, 1.789, 7.494], [9.468, 9.701, 8.013], [2.093, 6.323, 5.85], [4.251, 1.66, 5.72], [5.298, 9.696, 9.606], [1.146, 2.289, 9.907], [4.963, 4.967, 14.225], [6.706, 8.83, 6.179], [8.045, 3.649, 5.875], [3.483, 8.18, 12.022], [2.253, 4.119, 13.526], [3.29, 5.213, 5.837], [5.526, 7.535, 14.26], [9.189, 2.461, 11.051], [5.073, 6.8, 9.146], [2.519, 2.616, 12.911], [5.446, 4.177, 9.192], [6.117, 10.116, 14.195], [9.126, 6.602, 11.828], [1.117, 7.121, 6.888], [6.07, 8.758, 13.308], [1.428, 1.684, 5.294], [7.371, 4.934, 5.047], [9.78, 4.975, 8.14], [0.206, 2.787, 11.203], [6.162, 5.963, 5.536], [6.855, 2.518, 5.898], [9.676, 9.382, 6.442], [8.59, 4.231, 7.315], [10.389, 1.69, 5.862], [5.906, 8.191, 9.173], [3.717, 4.89, 7.367], [0.492, 8.458, 6.197], [4.333, 6.432, 14.098], [9.193, 5.257, 9.605], [6.089, 0.62, 9.331], [9.025, 8.239, 12.069], [3.541, 9.126, 22.981], [4.882, 0.873, 15.024], [10.465, 3.984, 15.856], [3.589, 5.575, 19.37], [1.792, 2.725, 22.551], [1.793, 7.974, 22.549], [3.74, 4.361, 17.702], [7.044, 6.685, 22.918], [3.453, 10.011, 15.557], [3.541, 5.31, 21.451], [5.292, 7.973, 22.55], [3.41, 2.794, 18.988], [7.025, 5.649, 19.232], [0.091, 0.261, 19.301], [0.279, 6.381, 14.814], [0.046, 0.06, 21.45], [1.771, 8.308, 17.181], [5.57, 3.271, 17.824], [0.04, 3.875, 22.975], [5.291, 9.44, 21.162], [1.773, 1.624, 18.909], [5.169, 1.616, 18.831], [5.283, 7.064, 18.868], [10.494, 9.556, 17.454], [7.016, 4.653, 17.356], [5.342, 8.562, 17.363], [0.043, 6.686, 22.917], [3.544, 1.435, 22.924], [1.793, 4.189, 21.159], [7.097, 9.595, 17.684], [3.455, 9.457, 17.489], [8.794, 9.444, 21.158], [1.794, 1.463, 20.969], [8.796, 6.715, 20.963], [8.792, 2.723, 22.544], [0.043, 9.127, 22.975], [8.974, 1.657, 18.863], [7.039, 3.874, 22.97], [5.289, 1.461, 20.963], [7.043, 1.434, 22.914], [8.823, 7.006, 18.83], [1.74, 6.893, 18.811], [5.292, 6.712, 20.966], [8.808, 0.409, 17.34], [5.29, 2.724, 22.544], [8.792, 4.192, 21.156], [8.798, 1.464, 20.962], [0.042, 5.309, 21.449], [1.795, 6.711, 20.966], [7.042, 0.058, 21.448], [0.219, 2.766, 18.71], [3.542, 3.876, 22.977], [3.777, 6.586, 12.511], [7.041, 5.309, 21.449], [3.542, 0.058, 21.455], [10.477, 5.62, 19.327], [8.773, 5.77, 17.212], [7.079, 8.229, 19.165], [3.483, 8.034, 19.025], [3.614, 0.244, 19.196], [1.795, 9.438, 21.157], [8.794, 7.976, 22.546], [6.996, 0.551, 19.239], [3.542, 6.684, 22.921], [0.043, 1.434, 22.921], [5.29, 4.19, 21.155], [2.979, 6.603, 14.97], [7.043, 9.125, 22.974], [8.245, 3.268, 18.08], [5.225, 5.77, 17.278], [0.42, 9.77, 15.45], [0.039, 8.113, 18.962], [4.926, 8.911, 12.153], [1.76, 0.491, 17.291], [10.196, 4.371, 17.784], [7.332, 4.645, 15.29], [1.897, 5.449, 17.412], [9.181, 5.36, 15.254], [1.084, 8.16, 14.434], [2.913, 3.389, 16.212], [2.431, 8.758, 13.075], [1.832, 0.633, 15.273], [5.418, 0.601, 17.061], [7.341, 2.815, 11.212], [4.392, 2.894, 10.013], [3.414, 3.034, 11.636], [2.816, 4.954, 11.737], [10.112, 8.559, 13.189], [8.708, 8.44, 17.216], [1.669, 4.814, 15.352]]}, "structure_after_r2SCAN": {"cell_angstrom": [10.5, 10.5, 28.0], "elements": "O O O O O O O O O Si O O Si Si O Si Si Si O O O O O O O Si O O O O O Si O O O O O O O O O O Si Si Si O Si O O O Si O O O Si Si O O Si Si Si O Si O Si Si O O Si O Si Si O Hf O O Hf Hf Hf O O Hf Hf O O O O Hf O O O O Hf Hf Hf Hf Hf O O O O Hf Hf O O O Hf O Hf O O O Hf Hf O O Hf O O Hf O Hf O O O Hf Hf O O O O O O Hf O O O O O O O O O O O O Mg O O Mg Zr O O Mg O Mg Mg O Mg O O Zr", "tags": "011011101101010001010010001001110010000111001101111111010001000001001111211122121221111211221111112221122222122211212222221212211111221222121111111111111111111111", "positions_angstrom": [[2.528, 2.356, 7.561], [2.971, 8.179, 10.527], [7.683, 0.312, 9.338], [9.384, 2.866, 5.288], [0.449, 4.513, 11.421], [7.615, 8.574, 12.71], [5.87, 2.678, 14.822], [5.701, 1.542, 7.946], [1.064, 2.174, 12.48], [2.216, 6.984, 9.684], [9.777, 0.232, 5.558], [0.706, 6.924, 10.345], [1.121, 2.605, 8.335], [6.358, 4.086, 14.171], [4.651, 5.591, 5.019], [5.046, 5.304, 8.173], [5.757, 1.38, 6.334], [8.561, 9.448, 9.382], [10.267, 6.33, 7.374], [6.958, 3.939, 12.729], [6.161, 8.542, 7.676], [0.676, 4.146, 8.179], [2.839, 5.554, 9.944], [8.3, 8.687, 6.007], [2.06, 7.514, 8.159], [2.782, 2.344, 5.943], [3.157, 1.667, 14.013], [6.246, 7.569, 5.233], [6.214, 5.723, 7.141], [7.495, 8.192, 9.66], [9.416, 9.239, 10.758], [10.134, 5.831, 10.837], [2.756, 3.814, 5.255], [6.211, 10.37, 5.859], [5.851, 1.705, 10.518], [10.495, 1.789, 7.494], [9.468, 9.701, 8.013], [2.093, 6.323, 5.85], [4.251, 1.66, 5.72], [5.306, 9.718, 9.596], [1.148, 2.313, 9.918], [5.023, 5.05, 14.259], [6.706, 8.83, 6.179], [8.045, 3.649, 5.875], [3.565, 8.236, 12.004], [2.271, 4.209, 13.553], [3.29, 5.213, 5.837], [5.6, 7.613, 14.255], [9.206, 2.514, 11.094], [5.088, 6.812, 9.151], [2.545, 2.712, 12.924], [5.459, 4.184, 9.197], [6.128, 10.2, 14.177], [9.179, 6.659, 11.853], [1.117, 7.121, 6.888], [6.141, 8.832, 13.297], [1.428, 1.684, 5.294], [7.371, 4.934, 5.047], [9.78, 4.975, 8.14], [0.228, 2.832, 11.214], [6.162, 5.963, 5.536], [6.855, 2.518, 5.898], [9.676, 9.382, 6.442], [8.59, 4.231, 7.315], [10.389, 1.69, 5.862], [5.914, 8.206, 9.174], [3.717, 4.89, 7.367], [0.492, 8.458, 6.197], [4.401, 6.516, 14.104], [9.216, 5.283, 9.616], [6.098, 0.641, 9.331], [9.102, 8.301, 12.072], [3.606, 9.354, 23.007], [4.934, 0.982, 15.018], [10.527, 4.145, 15.889], [3.664, 5.781, 19.397], [1.857, 2.953, 22.577], [1.858, 8.202, 22.574], [3.807, 4.545, 17.737], [7.109, 6.913, 22.943], [3.497, 10.15, 15.591], [3.606, 5.538, 21.476], [5.357, 8.201, 22.575], [3.471, 2.988, 19.019], [7.093, 5.856, 19.255], [0.163, 0.464, 19.332], [0.366, 6.531, 14.847], [0.111, 0.288, 21.476], [1.842, 8.481, 17.229], [5.645, 3.47, 17.884], [0.105, 4.104, 23.0], [5.356, 9.668, 21.187], [1.834, 1.818, 18.926], [5.227, 1.806, 18.847], [5.347, 7.258, 18.884], [10.551, 9.737, 17.467], [7.081, 4.839, 17.367], [5.409, 8.754, 17.407], [0.108, 6.914, 22.943], [3.608, 1.664, 22.949], [1.858, 4.418, 21.185], [7.159, 9.791, 17.718], [3.512, 9.643, 17.531], [8.859, 9.672, 21.183], [1.859, 1.691, 20.995], [8.86, 6.943, 20.989], [8.857, 2.951, 22.57], [0.108, 9.356, 23.001], [9.044, 1.86, 18.881], [7.104, 4.102, 22.996], [5.354, 1.689, 20.989], [7.108, 1.662, 22.94], [8.879, 7.202, 18.842], [1.804, 7.085, 18.826], [5.357, 6.94, 20.991], [8.882, 0.608, 17.37], [5.355, 2.952, 22.57], [8.856, 4.421, 21.182], [8.863, 1.692, 20.987], [0.107, 5.537, 21.475], [1.86, 6.94, 20.992], [7.107, 0.286, 21.474], [0.289, 2.961, 18.719], [3.607, 4.105, 23.002], [3.827, 6.647, 12.527], [7.106, 5.538, 21.475], [3.607, 0.287, 21.48], [10.532, 5.823, 19.353], [8.828, 5.97, 17.217], [7.146, 8.442, 19.206], [3.548, 8.234, 19.064], [3.664, 0.449, 19.234], [1.86, 9.666, 21.183], [8.858, 8.204, 22.571], [7.06, 0.757, 19.265], [3.607, 6.913, 22.947], [0.108, 1.663, 22.946], [5.355, 4.419, 21.18], [3.062, 6.707, 14.994], [7.108, 9.354, 23.0], [8.313, 3.479, 18.135], [5.295, 5.962, 17.301], [0.495, 9.891, 15.47], [0.096, 8.311, 18.978], [5.035, 8.924, 12.103], [1.814, 0.672, 17.313], [10.257, 4.571, 17.806], [7.401, 4.758, 15.301], [1.958, 5.62, 17.449], [9.248, 5.507, 15.25], [1.18, 8.295, 14.425], [2.98, 3.553, 16.266], [2.565, 8.862, 13.087], [1.883, 0.782, 15.299], [5.448, 0.784, 17.086], [7.348, 2.878, 11.198], [4.402, 2.907, 10.018], [3.441, 3.115, 11.655], [2.836, 5.028, 11.745], [10.231, 8.636, 13.157], [8.756, 8.633, 17.245], [1.736, 4.956, 15.377]]}, "run_times": ["melt and quench of 2 cells with the learned potential PET-MAD, 64 runs (162 atoms): 2,016 to 4,498 s each on 4 vCPUs (AMD EPYC, Intel Xeon).", "r²SCAN relaxation, 128 runs (162 atoms): 100 to 1,011 s each on 16 vCPUs (AMD EPYC, Intel Xeon).", "HSE06 single point, 4 runs (162 atoms): 415 to 846 s each on 16 vCPUs (AMD EPYC, Intel Xeon)."]}